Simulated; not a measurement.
{"formula": "Ta2Nb3Mo2", "space_group": "R-3m", "property": "optical response and colour of a metal", "method": {"name": "r²SCAN", "program": "dft", "known_error": "In our tests on 21 metals, its reflectance near 633 nm missed the measured one by 4 percentage points in the median, but by 19 to 28 in copper, TiN and AuAl₂, and in an earlier test by 38 in VN."}, "notes": ["The spectrum is that of independent particles, without local fields or spin–orbit coupling. The free electrons' damping isn't calculated, but taken as 0.1 eV. The transitions between bands are smeared by 0.1 eV, and their lifetimes, which would smooth peaks and dips, are left out.", "A reflectance is a flat surface's at normal incidence, and the colour is that of its mirror reflection in daylight. They and ε are means over polarisations. The film is free-standing and has that mean ε, and the sunlight is AM1.5G. The sphere is far smaller than the wavelength, and a value for a range is a mean over photon energy.", "The lowest plasmon is taken as the first energy at which ε₁ rises through zero with an ε₂ under 2, or under 5 if that zero is sharp. The strongest peak of energy loss can lie far higher. Over 8 eV ε₁ often grazes zero, so the plasmon can be many eV wide, and another zero could have counted. Its energy hasn't been tested against measurement."], "structure": {"cell": {"a": 4.61, "c": 19.657}, "sites": [["Ta", "6c", 0, 0, 0.4247], ["Nb", "3a", 0, 0, 0], ["Nb", "6c", 0, 0, 0.147], ["Mo", "6c", 0, 0, 0.2854]], "relaxed_in": "r²SCAN", "starting_structure": "a calculated one from the Alexandria database"}, "values": {"unscreened_plasma_energy_of_free_electrons_eV": 6.45, "least_unscreened_plasma_energy_over_polarisations_eV": 6.28, "polarisation_of_plasmon_and_onset": "none, as they are those of the mean ε", "lowest_plasmon_eV": 10.84, "interband_onset_eV": null, "reflectance_percent": {"450 nm": 56, "550 nm": 57, "633 nm": 59, "650 nm": 60}, "permittivity_at_633_nm": {"ε1": -3.2, "ε2": 24}, "interband_ε2": {"0.5 eV": 87, "0.75 eV": 59, "1 eV": 32, "1.25 eV": 25, "1.5 eV": 23, "2 eV": 24, "3 eV": 20, "5 eV": 21}, "plasmonic_quality_−ε1/ε2_at_633_nm": 0.13, "colour_CIELAB": {"L*": 80, "a*": 1, "b*": 1, "C*": 2}, "sunlight_absorbed_by_an_opaque_piece_percent": 33, "daylight_through_a_10_nm_film_percent": 19, "width_of_hyperbolic_range_eV": 0.0, "absorption_of_a_small_sphere_in_water_um2_per_um3": {"400 to 700 nm": 12, "700 to 1350 nm": 4.3}, "mean_interband_ε2_from_800_to_2500_nm": 41}, "ground_state": {"method": "r²SCAN", "program": "dft", "energy_above_hull_meV_per_atom": 11, "magnetic_order": "none"}, "notes_on_the_results": {"notes": ["The free electrons' plasma energy is 6.45 eV (6.5 across c and 6.3 along c). The mean ε₁ first rises through zero at 3.67 eV, but with an ε₂ of 17 that is too damped to count as a plasmon. The lowest zero that is sharp, or has little loss, is the plasmon at 10.84 eV.", "Up to 8 eV, the mean ε₂ of the transitions between bands has a local peak of 21 at 5.0 eV. It is already over 1 at 0.3 eV, the lowest energy that is looked at, so no onset is given. A clear window, in which it stays under 1 just above the plasmon, is looked for only where the plasmon lies under 5 eV.", "At 633 nm, depending on the polarisation, it reflects 58% across c and 61% along c, a contrast of 2 points by the unrounded values.", "The absorption of a small sphere of it in water has no strong, clear peak between 0.5 and 5 eV, but rises to 25 μm² per μm³ by 5 eV. The sphere's plasmon needs ε₁ near −3.5 and a small ε₂.", "From 3.56 eV to 3.79 eV, ε₁ is negative for one polarisation and positive for another, and that is the widest of several such stretches. But to count as hyperbolic it has to be larger in size than ε₂ in both, and no such range is 0.05 eV wide. Within that stretch it comes nearest at 3.72 eV, where ε is 0.59 + 17i across c and −0.53 + 16i along c."]}, "run_times": {"this_property": ["r²SCAN single point with independent-particle optics (7 atoms, 500 k-points, 72 empty bands, k·p interpolation between the k-points): 24 min on 4 vCPUs (AMD EPYC)."]}}